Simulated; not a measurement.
{"formula": "Ca2Ta2O7", "space_group": "C2/m", "property": "point defect", "of": {"defect": "Ti on Ta's site"}, "method": {"name": "HSE06 supercell at one k-point, with the atoms held where r²SCAN left them after a search in PBEsol, and corrected for its size", "program": "VASP 6.6.1, with our DFT code for the band gap and the permittivities, and pydefect 0.10.1 for the correction"}, "notes": ["Charges from +3 to −1 were calculated, in a supercell of 66 atoms whose images lie 9.7 Å apart. There, at one mean-value k-point, away from Γ, VASP relaxed 20 defect structures with PBEsol, and then, with r²SCAN, the best at each charge that the defect held. A relaxation stops, often at its first step in the second functional, once it is predicted to gain under 4 meV more in the first or 8 meV in the second, and that gain is counted. One that runs out of steps may have up to 50 meV left. The size correction (after Kumagai and Oba) uses a static permittivity of 6.7 to 14.2 by axis.", "Where Ti has a partly filled d or f shell, its levels are less sure, since its structures and spins come from semilocal functionals, and a hybrid too can misplace such a shell.", "This Ti has no valence electron left to give once the defect's charge is −1, so at +1 the further holes are on the host's atoms. Only the nearest neighbours are listed, so longer bonds may be left out.", "In such a compound of Ta, HSE06's gap may be too wide as well as too narrow, and the levels' depths err with it.", "The remaining notes are on the crystal's structure and ground state.", "In a wide-gap oxide of Ti, V, Nb, Ta, Mo or W, the gap in r²SCAN is typically 0 to 15% below the measured edge of absorption, by our tests."], "caution": "Some of these results are doubtful; see the notes after them.", "structure": {"cell": {"a": 6.709, "b": 9.698, "c": 5.514, "beta": 100.68}, "sites": [["Ca", "4g", 0, 0.3122, 0], ["Ta", "4i", 0.255, 0, 0.3906], ["O", "2c", 0, 0, 0.5], ["O", "4i", 0.4345, 0, 0.707], ["O", "8j", 0.2265, 0.1588, 0.2055]], "relaxed_in": "r²SCAN", "starting_structure": "a calculated one from the Alexandria database"}, "values": {"host_band_gap_eV": 6.25, "stable_charges": [1, -1], "further_charges_may_be_stable": true, "transition_levels": [{"charges": "+1/-1", "above_valence_band_eV": 1.38, "below_conduction_band_eV": 4.87}]}, "ground_state": {"method": "r²SCAN", "program": "our DFT code", "energy_above_hull_meV_per_atom": 58, "magnetic_order": "none"}, "notes_on_the_results": {"notes": ["VASP then ran HSE06 on four of the defect's structures and on the perfect cell, with the atoms held. Those are the states that were stable in r²SCAN or might become so, with any other spin that lay lowest in PBEsol but that neither of the two could hold, and the hybrid hasn't tested any other charge. The valence-band top is the perfect cell's highest level, moved by r²SCAN's step from its k-point to the true top, and the gap of 6.2 eV is HSE06's by our DFT code. These values leave out spin–orbit coupling, which narrows the ground state's gap by 0.05 eV.", "A charge of +2 isn't counted, since in r²SCAN the last carrier at +2 lies on the host, and is repelled by the defect.", "As the Fermi level rises through the gap, the defect's charge seems to go from +2 to +1, then −1. (+2/+1) isn't settled, and came out 0.68 eV above the valence-band top and 5.57 eV below the conduction-band bottom. (+1/−1) lies 1.38 eV above the valence-band top and 4.87 eV below the conduction-band bottom. It takes more than one electron at once (negative U), and there the charge 0 lies 0.18 eV higher.", "Counting from the valence-band top, the study from r²SCAN's energies, in the same gap, has (+2/+1) at 0.63 eV; (+1/0) at 1.20 eV; (0/−1) at 1.29 eV. Not all of that study's levels are settled.", "At a charge of −1, it has 4 O at 1.79 to 1.93 Å, where Ta had 4 O at 1.84 to 1.93 Å. At a charge of +1, it has 5 O at 1.74 to 2.01 Å, where Ta had 4 O at 1.84 to 1.93 Å, and lies 0.3 Å off the site, and one O atom has moved 1.2 Å off its site, and two O have formed a bond of 1.49 Å. At a charge of +2, with one unpaired electron and 91% of the atoms' spin on two O, it has 5 O at 1.72 to 2.09 Å, where Ta had 4 O at 1.84 to 1.93 Å, and lies 0.4 Å off the site, and one O atom has moved 1.4 Å off its site, and two O have formed a bond of 1.36 Å.", "At a charge of +2, HSE06 leaves a force of 2.0 eV/Å, net of any in the perfect cell, on an atom, so that state might gain up to some tenths of an eV by relaxing.", "The remaining notes are on the crystal's structure and ground state.", "The crystal lies 58 meV per atom above another structure of this formula, one built by analogy with a form of Ca₂Nb₂O₇, in space group P2_1.", "Another structure of this formula, a measured one (COD 1001177) in space group Fd-3m, lies 42 meV per atom below the crystal."], "on_the_method": {"known_error": "Only two deep acceptors' levels were checked, which were 0.06 and 0.13 eV deeper than measured."}}, "run_times": {"this_property": ["Our DFT code, r²SCAN single point (11 atoms, 60 k-points): 6 s on 4 vCPUs (AMD EPYC).", "Our DFT code, HSE06 single point with band energies (11 atoms, 30 k-points, bands at 7 k-points): 57 s on 16 vCPUs (AMD EPYC).", "Our DFT code, r²SCAN single point with band energies (11 atoms, 135 k-points, bands at 4 k-points): 7 s on 4 vCPUs (AMD EPYC).", "Our DFT code, r²SCAN DFPT Γ-point phonons, permittivity and Born charges with their ground state (11 atoms, 60 k-points, further k-points of its own for the field's response): 20 s on 16 vCPUs (AMD EPYC).", "pydefect, finite-size charge corrections, 24 runs: 2 to 3 s each on 4 vCPUs, summing to 63 s.", "Its runs, timed or not, include those on the perfect crystal, and the semilocal search for the defect's structures."]}}